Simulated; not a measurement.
{"material": "amorphous Si₉₄La₆ oxynitride with 70% N", "family": "silicate glasses and oxynitrides", "design": {"base": "Si", "second": "La", "second_percent": 6, "third": null, "third_percent": 0, "fourth": null, "fourth_percent": 0, "nitrogen": 70}, "nominal_atomic_percent": {"La": 2.44, "N": 41.54, "O": 17.8, "Si": 38.22}, "method": "One cell of this glass, which learned potentials quenched from the melt and DFT then relaxed. One cell's values scatter about the glass's. Springs kept the hot anions from pairing. So fast a quench leaves more disorder than a real glass has, and the composition may really crystallise or unmix. VASP then calculated the cells in r²SCAN+rVV10 at one k-point, without spin. A cell counts as relaxed if no force is over 0.15 eV/Å. A learned potential proposes how the ions follow a strain or a field, and directions in which it slides are pinned. That can leave one cell's modulus a fifth too high. The moduli are Voigt's averages, an upper bound. Neighbours are counted within 1.32 times the cation's usual distance to its three nearest anions, and their means are over the cations. The mean bond length averages each kind of bond's median. The formation energy is from the elements' crystals and molecules, whose runs had their own cutoff and k-meshes, with no correction. The electrons' responses are plain r²SCAN's. The spectrum is of independent electrons on a finer mesh, with the empty bands raised by HSE06's shift. Tauc's line is fitted where α is 30,000 to 200,000 per cm, and no gap is given where it ends well below the cells' lowest transitions. The index is at 633 nm, from ε∞ in a finite field, with that spectrum's dispersion.", "check_against_measurements": {"summary": "Against measurements on dense films and bulk glasses of oxides and oxynitrides, this method's mean error, and its root-mean-square error in a change, were: density 1% low and 5% (45 cases); Young's modulus 18% low and 21% (29 cases); index 1% high and 3% (34 cases); dielectric constant κ 3% low and 37% (76 cases); Tauc gap 13% low and 23% (31 cases, and 1 with no value). Over amorphous materials of all sorts, they were 1% high and 2% for 50 bond lengths, and 1% high and 13% for 53 coordination numbers. No formation energy or thermal conductivity was compared.", "properties": {"density": {"bar": "met", "least_change_taken_as_resolved": "12%"}, "Young's modulus": {"bar": "missed, with an error in a change of 21% (23% among films), against a bar of 11% and 64% for predicting no change", "least_change_taken_as_resolved": "26%"}, "refractive index": {"bar": "missed, with an error in a change of 4.1% among films, against a bar of 3.5% and 19% for predicting no change", "least_change_taken_as_resolved": "7%"}, "dielectric constant κ": {"bar": "missed, with an error in a change of 37% (45% among films), against a bar of 15% and 90% for predicting no change", "least_change_taken_as_resolved": "45%"}, "Tauc gap": {"bar": "missed, with an error in a change of 23%, against a bar of 9% and 39% for predicting no change", "least_change_taken_as_resolved": "26%"}, "mean bond length": {"bar": "missed, with an error in a change of 2.7% among films, against a bar of 2% and 22% for predicting no change", "least_change_taken_as_resolved": "4%"}, "mean coordination number": {"bar": "missed, with an error in a change of 13% (15% among films), against a bar of 10% and 69% for predicting no change", "least_change_taken_as_resolved": "17%"}}}, "atoms_in_the_cell": {"La": 2, "N": 42, "O": 18, "Si": 39}, "density_g_per_cm3": 3.02, "youngs_modulus_gpa": 171.123, "mean_coordination": 4.146, "mean_bond_length_angstrom": 1.783, "formation_energy_ev_per_atom": -1.589, "static_dielectric_constant": 7.918, "refractive_index": 1.882, "tauc_gap_ev": 4.833, "bulk_modulus_gpa": 121.188, "shear_modulus_gpa": 67.656, "electronic_dielectric_constant": 3.462, "hse06_gap_between_levels_at_gamma_ev": 4.367, "failures": [], "structure_from_the_learned_potential": {"cubic_cell_side_angstrom": 10.75, "positions_angstrom": {"La": [[6.054, 9.855, 5.513], [2.953, 3.365, 8.087]], "N": [[4.969, 4.352, 6.543], [9.711, 5.622, 1.647], [9.046, 8.678, 9.165], [4.438, 8.976, 0.684], [7.953, 5.85, 10.658], [3.203, 4.974, 2.004], [4.745, 0.82, 10.11], [0.875, 9.384, 2.886], [2.771, 10.217, 9.345], [1.869, 2.846, 5.759], [9.198, 2.928, 0.982], [0.08, 10.261, 5.572], [0.07, 3.846, 3.411], [5.791, 1.774, 1.984], [0.232, 7.04, 3.421], [7.56, 3.207, 5.798], [5.11, 6.15, 0.484], [2.911, 5.09, 9.809], [7.037, 7.757, 4.896], [1.902, 8.248, 5.435], [8.471, 2.024, 3.117], [7.066, 10.704, 8.884], [9.012, 0.281, 0.029], [8.573, 5.469, 4.133], [4.421, 7.234, 6.322], [9.905, 2.184, 5.226], [9.201, 8.233, 6.426], [2.035, 6.048, 7.415], [4.206, 7.442, 9.029], [3.141, 5.76, 4.77], [5.421, 1.797, 7.473], [0.282, 1.218, 1.833], [0.476, 3.874, 8.35], [2.933, 10.662, 1.625], [10.376, 4.762, 5.953], [3.173, 7.852, 2.972], [7.101, 4.191, 1.637], [6.731, 8.131, 7.585], [0.437, 9.896, 10.608], [0.809, 9.035, 7.847], [9.354, 8.378, 1.232], [8.424, 0.221, 5.764]], "O": [[1.677, 7.607, 9.836], [4.557, 3.427, 0.112], [10.261, 6.514, 8.123], [2.578, 0.126, 6.189], [1.748, 0.942, 3.861], [6.492, 1.139, 4.433], [5.741, 5.651, 4.133], [6.567, 8.283, 10.185], [8.803, 2.313, 8.919], [7.227, 6.808, 2.169], [4.873, 9.803, 7.679], [0.522, 1.892, 9.981], [10.643, 1.185, 7.668], [9.068, 9.108, 3.752], [6.969, 2.12, 10.662], [4.074, 1.64, 4.443], [7.86, 5.76, 6.698], [4.899, 10.142, 3.313]], "Si": [[4.768, 5.635, 5.49], [10.046, 2.531, 2.458], [0.353, 5.278, 7.469], [10.156, 5.468, 3.291], [8.615, 4.694, 5.695], [5.052, 7.709, 10.509], [8.002, 1.143, 9.74], [2.654, 6.543, 9.061], [1.609, 8.101, 3.741], [10.101, 8.116, 7.882], [8.163, 1.796, 4.804], [8.701, 4.501, 0.847], [1.5, 9.222, 9.431], [10.445, 2.465, 8.693], [0.371, 3.377, 5.111], [10.194, 8.499, 2.749], [6.583, 5.622, 0.98], [3.87, 9.296, 2.231], [1.466, 0.198, 2.489], [9.333, 9.524, 5.302], [3.602, 10.398, 10.723], [3.813, 4.906, 0.453], [4.993, 8.067, 7.701], [6.025, 3.079, 6.597], [7.475, 2.524, 1.794], [2.566, 1.454, 5.128], [10.057, 0.872, 6.215], [7.179, 6.447, 3.853], [8.717, 6.856, 1.073], [9.579, 9.401, 10.616], [1.444, 9.657, 6.348], [7.382, 8.981, 8.948], [7.724, 7.362, 6.389], [10.687, 0.776, 0.224], [5.339, 2.039, 0.35], [2.716, 6.877, 6.047], [3.31, 6.111, 3.112], [5.424, 0.464, 8.51], [5.21, 1.093, 3.408]]}}, "structure_relaxed_by_dft": {"cubic_cell_side_angstrom": 10.735, "positions_angstrom": {"La": [[6.051, 9.854, 5.527], [2.955, 3.367, 8.062]], "N": [[4.951, 4.334, 6.525], [9.703, 5.624, 1.651], [9.033, 8.67, 9.154], [4.434, 8.958, 0.685], [7.945, 5.85, 10.644], [3.198, 4.934, 2.0], [4.735, 0.819, 10.096], [0.883, 9.384, 2.886], [2.782, 10.182, 9.33], [1.87, 2.85, 5.763], [9.19, 2.933, 0.977], [0.08, 10.239, 5.57], [0.073, 3.846, 3.408], [5.786, 1.77, 1.98], [0.241, 7.041, 3.427], [7.549, 3.199, 5.778], [5.09, 6.137, 0.481], [2.893, 5.07, 9.795], [7.013, 7.751, 4.888], [1.92, 8.251, 5.437], [8.468, 2.016, 3.107], [7.05, 10.691, 8.855], [8.995, 0.288, 0.022], [8.557, 5.469, 4.123], [4.421, 7.204, 6.314], [9.897, 2.181, 5.222], [9.187, 8.213, 6.415], [2.024, 6.04, 7.409], [4.187, 7.423, 9.015], [3.124, 5.754, 4.759], [5.398, 1.78, 7.443], [0.291, 1.227, 1.83], [0.477, 3.875, 8.341], [2.936, 10.651, 1.63], [10.361, 4.765, 5.939], [3.167, 7.833, 2.961], [7.09, 4.183, 1.625], [6.72, 8.112, 7.57], [0.442, 9.892, 10.599], [0.808, 9.016, 7.845], [9.346, 8.376, 1.229], [8.411, 0.223, 5.743]], "O": [[1.667, 7.588, 9.843], [4.566, 3.425, 0.094], [10.237, 6.498, 8.128], [2.576, 0.137, 6.197], [1.751, 0.946, 3.869], [6.488, 1.145, 4.429], [5.729, 5.636, 4.12], [6.55, 8.269, 10.159], [8.791, 2.313, 8.89], [7.206, 6.815, 2.163], [4.862, 9.775, 7.675], [0.522, 1.898, 9.969], [10.644, 1.174, 7.658], [9.056, 9.093, 3.743], [6.959, 2.109, 10.638], [4.078, 1.631, 4.453], [7.838, 5.744, 6.689], [4.896, 10.123, 3.312]], "Si": [[4.75, 5.621, 5.471], [10.041, 2.535, 2.453], [0.347, 5.272, 7.457], [10.148, 5.469, 3.29], [8.599, 4.686, 5.681], [5.037, 7.693, 10.49], [7.988, 1.143, 9.712], [2.638, 6.527, 9.052], [1.612, 8.101, 3.747], [10.084, 8.098, 7.874], [8.155, 1.788, 4.79], [8.691, 4.505, 0.851], [1.499, 9.202, 9.43], [10.435, 2.464, 8.673], [0.375, 3.377, 5.103], [10.191, 8.498, 2.741], [6.568, 5.611, 0.97], [3.865, 9.273, 2.231], [1.472, 0.212, 2.49], [9.318, 9.506, 5.297], [3.6, 10.379, 10.715], [3.801, 4.886, 0.449], [4.984, 8.037, 7.69], [6.012, 3.064, 6.572], [7.476, 2.518, 1.785], [2.568, 1.46, 5.131], [10.042, 0.868, 6.205], [7.162, 6.442, 3.844], [8.712, 6.855, 1.063], [9.568, 9.399, 10.6], [1.441, 9.646, 6.354], [7.369, 8.97, 8.927], [7.706, 7.345, 6.376], [10.668, 0.787, 0.227], [5.333, 2.033, 0.351], [2.71, 6.864, 6.042], [3.291, 6.086, 3.098], [5.399, 0.457, 8.496], [5.206, 1.094, 3.403]]}}, "run_times": ["melt and quench on the learned potential PET-MAD-S 1.6 (with VASP's single points, to correct its pressure), 6 runs (101 to 103 atoms): 4,637 to 9,542 s each on 4 vCPUs (AMD EPYC, Intel Xeon).", "r²SCAN+rVV10 relaxation in VASP, 6 runs (101 to 103 atoms): 264 to 541 s each on 16 vCPUs (AMD EPYC, Intel Xeon).", "r²SCAN response to a field in VASP, 4 runs (101 to 103 atoms): 661 to 1,997 s each on 16 vCPUs (AMD EPYC, Intel Xeon).", "r²SCAN+rVV10 force constants in VASP, 4 runs (101 to 103 atoms): 553 to 935 s each on 16 vCPUs (AMD EPYC, Intel Xeon).", "r²SCAN+rVV10 elastic constants in VASP, 6 runs (101 to 103 atoms): 620 to 1,241 s each on 16 vCPUs (AMD EPYC, Intel Xeon).", "HSE06 levels in VASP, 4 runs (101 to 103 atoms): 150 to 239 s each on 16 vCPUs (AMD EPYC, Intel Xeon).", "r²SCAN optical spectrum in VASP, 4 runs (101 to 103 atoms): 403 to 832 s each on 16 vCPUs (AMD EPYC, Intel Xeon)."]}